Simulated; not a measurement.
{"formula": "C7H5BrN2S", "space_group": "P-1", "property": "spin–orbit splittings at the band edges", "method": {"name": "r²SCAN with spin–orbit coupling", "program": "dft", "known_error": "In our tests on 11 semiconductors with no atom heavier than tellurium, r²SCAN's split-off energies were typically 5% under the measured ones (in Carrier and Wei, arXiv:cond-mat/0403409), while its gaps are usually too narrow, and its spin splittings have had only one test against measurement (Sakano et al., arXiv:1205.3005)."}, "notes": ["The bands, and so the gap, were made self-consistent with spin–orbit coupling, with no atom moved.", "The crystal has an inversion, which with time reversal keeps every level twofold, so no band's spins are split.", "Coordinates of k are in the reciprocal axes of the conventional cell.", "The remaining notes are on the crystal's structure and ground state.", "In a crystal of molecules, the gap in r²SCAN+rVV10 was typically 35 to 45% narrower than by G₀W₀ in our tests."], "values": {"r²SCAN_gap_without_the_coupling_eV": 3.78, "r²SCAN_gap_with_the_coupling_eV": 3.77, "valence_top_at": "near k = (−0.08, 0.29, 0.25)", "conduction_bottom_at": "near k = (0.29, 0.02, −0.5)", "valence_spin_splitting_meV": 0, "valence_spin_splitting_coefficient_α_eV_Å": 0, "conduction_spin_splitting_meV": 0, "conduction_spin_splitting_coefficient_α_eV_Å": 0}, "structure": {"cell": {"a": 6.904, "b": 6.922, "c": 8.781, "alpha": 94.34, "beta": 106.25, "gamma": 98.63}, "sites": [["C", "2i", 0.0741, 0.0451, 0.2754], ["C", "2i", 0.1389, 0.0056, 0.7413], ["C", "2i", 0.1355, 0.2947, 0.097], ["C", "2i", 0.1941, 0.192, 0.7086], ["C", "2i", 0.1769, 0.8947, 0.3223], ["C", "2i", 0.2741, 0.4654, 0.1211], ["C", "2i", 0.3254, 0.3568, 0.3492], ["H", "2i", 0.0185, 0.2166, -0.007], ["H", "2i", 0.2946, 0.5635, 0.0348], ["H", "2i", 0.344, 0.2706, 0.7132], ["H", "2i", 0.3373, 0.8913, 0.3393], ["H", "2i", 0.3833, 0.3379, 0.4738], ["N", "2i", 0.1697, 0.226, 0.2439], ["N", "2i", 0.3911, 0.5034, 0.2787], ["S", "2i", 0.0146, 0.6949, 0.3444], ["Br", "2i", 0.3246, 0.8314, 0.7971]], "relaxed_in": "r²SCAN+rVV10", "starting_structure": "a measured one from the Crystallography Open Database"}, "ground_state": {"method": "r²SCAN+rVV10", "program": "dft", "energy_above_hull_meV_per_atom": 355, "magnetic_order": "none"}, "notes_on_the_results": {"notes": ["Without the coupling, neither edge is a threefold level that lies clear of the other bands, so no split-off energy is given.", "The remaining notes are on the crystal's structure and ground state.", "Its volume ends 6% smaller than in the measured structure from which it began. The calculation leaves out thermal and zero-point expansion."]}, "run_times": {"this_property": ["r²SCAN single point, 2 runs (32 atoms): 5 s (30 k-points) and 22 s (120 k-points) on 16 vCPUs (Intel Xeon).", "r²SCAN single point with band energies, 3 runs (32 atoms, 30 k-points): from 9 s (bands at 53 k-points) to 19 s (bands at 30 k-points) on 16 vCPUs, summing to 46 s.", "r²SCAN+SOC single point with band energies (32 atoms, 30 k-points, with a search for the band edges over many further k-points): 12 s on 16 vCPUs (AMD EPYC).", "Together these used 23 vCPU-minutes."]}}